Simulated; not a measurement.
{"material": "amorphous Hf₅₂Mg₄₈ oxide", "family": "amorphous high-κ oxides", "design": {"base": "Hf", "second": "Mg", "second_percent": 48, "third": null, "third_percent": 0, "fourth": null, "fourth_percent": 0, "nitrogen": 0}, "nominal_atomic_percent": {"Hf": 20.63, "Mg": 19.05, "O": 60.32}, "method": "One cell of this glass, which learned potentials quenched from the melt and DFT then relaxed. One cell's values scatter about the glass's. Springs kept the hot anions from pairing. So fast a quench leaves more disorder than a real glass has, and the composition may really crystallise or unmix. VASP then calculated the cells in r²SCAN+rVV10 at one k-point, without spin. A cell counts as relaxed if no force is over 0.15 eV/Å. A learned potential proposes how the ions follow a strain or a field, and directions in which it slides are pinned. That can leave one cell's modulus a fifth too high. The moduli are Voigt's averages, an upper bound. Neighbours are counted within 1.32 times the cation's usual distance to its three nearest anions, and their means are over the cations. The mean bond length averages each kind of bond's median. The formation energy is from the elements' crystals and molecules, whose runs had their own cutoff and k-meshes, with no correction. The electrons' responses are plain r²SCAN's. The spectrum is of independent electrons on a finer mesh, with the empty bands raised by HSE06's shift. Tauc's line is fitted where α is 30,000 to 200,000 per cm, and no gap is given where it ends well below the cells' lowest transitions. The index is at 633 nm, from ε∞ in a finite field, with that spectrum's dispersion.", "check_against_measurements": {"summary": "Against measurements on dense films and bulk glasses of oxides and oxynitrides, this method's mean error, and its root-mean-square error in a change, were: density 1% low and 5% (45 cases); Young's modulus 18% low and 21% (29 cases); index 1% high and 3% (34 cases); dielectric constant κ 3% low and 37% (76 cases); Tauc gap 13% low and 23% (31 cases, and 1 with no value). Over amorphous materials of all sorts, they were 1% high and 2% for 50 bond lengths, and 1% high and 13% for 53 coordination numbers. No formation energy or thermal conductivity was compared.", "properties": {"density": {"bar": "met", "least_change_taken_as_resolved": "12%"}, "Young's modulus": {"bar": "missed, with an error in a change of 21% (23% among films), against a bar of 11% and 64% for predicting no change", "least_change_taken_as_resolved": "26%"}, "refractive index": {"bar": "missed, with an error in a change of 4.1% among films, against a bar of 3.5% and 19% for predicting no change", "least_change_taken_as_resolved": "7%"}, "dielectric constant κ": {"bar": "missed, with an error in a change of 37% (45% among films), against a bar of 15% and 90% for predicting no change", "least_change_taken_as_resolved": "57%"}, "Tauc gap": {"bar": "missed, with an error in a change of 23%, against a bar of 9% and 39% for predicting no change", "least_change_taken_as_resolved": "26%"}, "mean bond length": {"bar": "missed, with an error in a change of 2.7% among films, against a bar of 2% and 22% for predicting no change", "least_change_taken_as_resolved": "4%"}, "mean coordination number": {"bar": "missed, with an error in a change of 13% (15% among films), against a bar of 10% and 69% for predicting no change", "least_change_taken_as_resolved": "17%"}}}, "atoms_in_the_cell": {"Hf": 21, "Mg": 19, "O": 61}, "density_g_per_cm3": 7.246, "youngs_modulus_gpa": 146.606, "mean_coordination": 5.675, "mean_bond_length_angstrom": 2.076, "formation_energy_ev_per_atom": -3.431, "bulk_modulus_gpa": 133.506, "shear_modulus_gpa": 55.66, "failures": [], "structure_from_the_learned_potential": {"cubic_cell_side_angstrom": 10.599, "positions_angstrom": {"Hf": [[1.299, 2.144, 9.993], [6.77, 1.78, 6.293], [0.418, 5.063, 1.337], [5.943, 3.2, 10.364], [3.098, 1.576, 5.192], [7.803, 7.136, 4.959], [6.246, 1.859, 3.07], [0.33, 6.97, 7.501], [4.21, 7.374, 2.857], [0.312, 3.021, 3.837], [5.144, 4.569, 5.399], [4.028, 0.181, 0.311], [10.311, 0.978, 6.223], [1.612, 4.258, 7.104], [5.323, 9.598, 5.355], [9.31, 10.216, 2.962], [10.419, 9.745, 10.32], [1.034, 8.055, 2.237], [7.881, 8.989, 7.9], [3.36, 5.333, 10.314], [5.547, 7.896, 10.423]], "Mg": [[5.839, 5.088, 2.145], [2.014, 9.193, 5.036], [8.74, 4.306, 6.337], [6.106, 5.494, 7.96], [8.7, 1.296, 8.787], [1.715, 9.869, 7.904], [2.471, 8.27, 10.182], [1.527, 0.419, 2.197], [3.108, 3.108, 2.293], [4.913, 10.548, 8.214], [8.206, 4.221, 3.303], [8.939, 2.214, 0.995], [8.544, 7.276, 2.071], [9.259, 4.357, 9.306], [8.092, 6.588, 9.815], [4.216, 2.818, 7.912], [3.496, 7.3, 7.379], [7.068, 0.209, 0.358], [0.266, 5.963, 4.521]], "O": [[1.788, 4.03, 0.271], [4.647, 5.509, 3.658], [0.688, 9.67, 3.496], [0.849, 2.75, 5.839], [8.391, 8.639, 3.604], [4.449, 2.518, 3.808], [5.964, 3.407, 7.058], [9.786, 3.531, 2.16], [7.252, 7.524, 0.705], [9.616, 5.697, 0.12], [6.938, 3.453, 1.853], [1.54, 4.393, 3.054], [2.264, 2.765, 8.432], [6.579, 7.435, 8.711], [4.678, 4.436, 9.122], [9.778, 8.758, 1.42], [3.627, 10.294, 4.44], [1.948, 5.73, 8.535], [8.536, 10.051, 9.711], [3.87, 7.178, 9.416], [7.144, 5.521, 6.049], [10.183, 4.817, 7.633], [4.454, 9.017, 6.987], [9.653, 4.382, 4.637], [1.644, 0.303, 6.169], [3.408, 3.503, 6.108], [0.437, 0.582, 8.919], [7.297, 4.688, 9.441], [4.76, 6.392, 1.104], [2.415, 7.682, 3.669], [8.748, 2.248, 6.962], [4.213, 8.9, 1.293], [7.489, 6.01, 3.196], [6.55, 0.544, 4.647], [7.0, 3.153, 4.588], [2.582, 1.505, 0.913], [1.464, 5.807, 5.958], [4.669, 1.131, 6.531], [7.069, 8.585, 6.118], [5.547, 8.112, 4.039], [9.763, 1.178, 4.316], [9.661, 7.029, 5.704], [10.009, 2.756, 9.942], [9.142, 7.471, 8.365], [4.608, 5.912, 6.643], [10.389, 6.528, 2.708], [5.437, 1.137, 1.385], [4.8, 1.714, 9.475], [1.757, 8.237, 6.764], [3.133, 10.111, 9.241], [7.529, 1.952, 10.195], [6.922, 0.289, 7.658], [4.429, 3.928, 1.03], [1.918, 1.792, 3.5], [1.915, 6.66, 0.942], [5.715, 9.84, 9.966], [1.669, 9.48, 0.913], [10.407, 0.747, 1.212], [7.894, 0.772, 2.128], [9.451, 10.006, 6.974], [0.811, 8.428, 9.157]]}}, "structure_relaxed_by_dft": {"cubic_cell_side_angstrom": 10.592, "positions_angstrom": {"Hf": [[1.299, 2.139, 9.986], [6.776, 1.787, 6.289], [0.415, 5.051, 1.338], [5.924, 3.19, 10.364], [3.086, 1.576, 5.197], [7.773, 7.141, 4.944], [6.248, 1.857, 3.07], [0.325, 6.964, 7.505], [4.223, 7.368, 2.855], [0.304, 3.009, 3.839], [5.143, 4.556, 5.387], [4.02, 0.176, 0.318], [10.314, 0.983, 6.249], [1.623, 4.263, 7.091], [5.327, 9.604, 5.364], [9.313, 10.209, 2.961], [10.41, 9.739, 10.306], [1.039, 8.042, 2.225], [7.864, 8.98, 7.905], [3.348, 5.33, 10.305], [5.538, 7.892, 10.41]], "Mg": [[5.849, 5.095, 2.131], [2.016, 9.187, 5.022], [8.735, 4.325, 6.337], [6.091, 5.487, 7.953], [8.665, 1.286, 8.776], [1.726, 9.856, 7.895], [2.468, 8.265, 10.171], [1.527, 0.414, 2.2], [3.116, 3.107, 2.314], [4.909, 10.559, 8.215], [8.201, 4.218, 3.301], [8.933, 2.206, 0.987], [8.545, 7.274, 2.069], [9.249, 4.344, 9.299], [8.083, 6.582, 9.814], [4.214, 2.82, 7.907], [3.499, 7.3, 7.371], [7.063, 0.206, 0.367], [0.247, 5.96, 4.523]], "O": [[1.774, 4.026, 0.246], [4.665, 5.505, 3.65], [0.691, 9.658, 3.49], [0.869, 2.741, 5.836], [8.393, 8.63, 3.603], [4.45, 2.521, 3.812], [5.964, 3.407, 7.058], [9.778, 3.517, 2.159], [7.249, 7.532, 0.705], [9.605, 5.686, 0.121], [6.928, 3.451, 1.853], [1.54, 4.377, 3.043], [2.256, 2.756, 8.414], [6.566, 7.423, 8.7], [4.669, 4.432, 9.114], [9.781, 8.747, 1.411], [3.628, 10.29, 4.438], [1.944, 5.73, 8.53], [8.524, 10.041, 9.709], [3.864, 7.177, 9.403], [7.126, 5.519, 6.037], [10.179, 4.818, 7.629], [4.447, 9.021, 6.994], [9.645, 4.372, 4.64], [1.65, 0.299, 6.168], [3.411, 3.5, 6.102], [0.437, 0.58, 8.891], [7.284, 4.684, 9.449], [4.762, 6.387, 1.092], [2.436, 7.695, 3.651], [8.75, 2.251, 6.963], [4.225, 8.895, 1.303], [7.483, 6.005, 3.184], [6.555, 0.544, 4.646], [6.994, 3.157, 4.586], [2.576, 1.508, 0.912], [1.46, 5.809, 5.944], [4.678, 1.133, 6.515], [7.062, 8.589, 6.12], [5.558, 8.112, 4.046], [9.767, 1.171, 4.326], [9.63, 7.017, 5.707], [10.003, 2.744, 9.939], [9.132, 7.47, 8.378], [4.596, 5.904, 6.633], [10.382, 6.518, 2.704], [5.43, 1.153, 1.376], [4.786, 1.71, 9.463], [1.753, 8.23, 6.752], [3.128, 10.107, 9.241], [7.513, 1.948, 10.19], [6.92, 0.296, 7.664], [4.414, 3.928, 1.033], [1.921, 1.785, 3.499], [1.919, 6.651, 0.934], [5.711, 9.838, 9.958], [1.679, 9.476, 0.907], [10.403, 0.738, 1.206], [7.892, 0.779, 2.132], [9.438, 9.998, 6.977], [0.813, 8.416, 9.15]]}}, "run_times": ["melt and quench on the learned potential PET-MAD-S 1.6 (with VASP's single points, to correct its pressure), 6 runs (98 to 101 atoms): 4,007 to 8,327 s each on 4 vCPUs (AMD EPYC, Intel Xeon).", "r²SCAN+rVV10 relaxation in VASP, 6 runs (98 to 101 atoms): 241 to 572 s each on 16 vCPUs (AMD EPYC, Intel Xeon).", "r²SCAN response to a field in VASP, 4 runs (98 to 101 atoms): 977 to 1,657 s each on 16 vCPUs (AMD EPYC).", "r²SCAN+rVV10 force constants in VASP, 4 runs (98 to 101 atoms): 519 to 1,097 s each on 16 vCPUs (AMD EPYC, Intel Xeon).", "r²SCAN+rVV10 elastic constants in VASP, 6 runs (98 to 101 atoms): 598 to 2,089 s each on 16 vCPUs (AMD EPYC, Intel Xeon).", "HSE06 levels in VASP, 4 runs (98 to 101 atoms): 117 to 232 s each on 16 vCPUs (AMD EPYC, Intel Xeon).", "r²SCAN optical spectrum in VASP, 4 runs (98 to 101 atoms): 439 to 1,032 s each on 16 vCPUs (AMD EPYC)."]}